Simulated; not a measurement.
{"material": "amorphous Al₅₀Y₂₈Sc₁₃La₉ oxide", "family": "amorphous high-κ oxides", "design": {"base": "Al", "second": "La", "second_percent": 9, "third": "Y", "third_percent": 28, "fourth": "Sc", "fourth_percent": 13, "nitrogen": 0}, "nominal_atomic_percent": {"Al": 20.0, "La": 3.6, "O": 60.0, "Sc": 5.2, "Y": 11.2}, "method": "One cell of this glass, which learned potentials quenched from the melt and DFT then relaxed. One cell's values scatter about the glass's. Springs kept the hot anions from pairing. So fast a quench leaves more disorder than a real glass has, and the composition may really crystallise or unmix. VASP then calculated the cells in r²SCAN+rVV10 at one k-point, without spin. A learned potential proposes how the ions follow a strain or a field, and directions in which it slides are pinned. That can leave one cell's modulus a fifth too high. The moduli are Voigt's averages, an upper bound. Neighbours are counted within 1.32 times the cation's usual distance to its three nearest anions, and their means are over the cations. The mean bond length averages each kind of bond's median. The formation energy is from the elements' crystals and molecules, with no correction. The electrons' responses are plain r²SCAN's. The spectrum is of independent electrons on a finer mesh, with the empty bands raised by HSE06's shift. Tauc's line is fitted where α is 30,000 to 200,000 per cm, and no gap is given where it ends well below the cells' lowest transitions. The index is at 633 nm, from ε∞ in a finite field, with that spectrum's dispersion.", "check_against_measurements": {"summary": "Against measurements on dense films and bulk glasses of oxides and oxynitrides, this method's mean error, and its root-mean-square error in a change, were: density 1% low and 5% (45 cases); Young's modulus 18% low and 21% (29 cases); index 1% high and 3% (34 cases); dielectric constant κ 3% low and 37% (76 cases); Tauc gap 13% low and 23% (31 cases, and 1 with no value). Over amorphous materials of all sorts, they were 1% high and 2% for 50 bond lengths, and 1% high and 13% for 53 coordination numbers. No formation energy or thermal conductivity was compared.", "properties": {"density": {"bar": "met", "least_change_taken_as_resolved": "12%"}, "Young's modulus": {"bar": "missed, with an error in a change of 21% (23% among films), against a bar of 11% and 64% for predicting no change", "least_change_taken_as_resolved": "26%"}, "refractive index": {"bar": "missed, with an error in a change of 4.1% among films, against a bar of 3.5% and 19% for predicting no change", "least_change_taken_as_resolved": "7%"}, "dielectric constant κ": {"bar": "missed, with an error in a change of 37% (45% among films), against a bar of 15% and 90% for predicting no change", "least_change_taken_as_resolved": "57%"}, "Tauc gap": {"bar": "missed, with an error in a change of 23%, against a bar of 9% and 39% for predicting no change", "least_change_taken_as_resolved": "26%"}, "mean bond length": {"bar": "missed, with an error in a change of 2.7% among films, against a bar of 2% and 22% for predicting no change", "least_change_taken_as_resolved": "4%"}, "mean coordination number": {"bar": "missed, with an error in a change of 13% (15% among films), against a bar of 10% and 69% for predicting no change", "least_change_taken_as_resolved": "17%"}}}, "atoms_in_the_cell": {"Al": 20, "La": 3, "O": 60, "Sc": 6, "Y": 11}, "density_g_per_cm3": 4.244, "youngs_modulus_gpa": 119.365, "mean_coordination": 5.375, "mean_bond_length_angstrom": 2.085, "formation_energy_ev_per_atom": -3.558, "static_dielectric_constant": 14.32, "refractive_index": 1.87, "tauc_gap_ev": 6.076, "bulk_modulus_gpa": 98.569, "shear_modulus_gpa": 45.974, "electronic_dielectric_constant": 3.42, "hse06_gap_between_levels_at_gamma_ev": 5.449, "failures": [], "structure_from_the_learned_potential": {"cubic_cell_side_angstrom": 10.78, "positions_angstrom": {"Al": [[2.504, 10.294, 6.103], [4.316, 10.189, 8.413], [4.809, 4.306, 2.58], [8.168, 9.918, 3.745], [5.829, 1.119, 3.677], [7.603, 4.686, 1.077], [5.063, 3.162, 5.534], [6.366, 7.187, 2.093], [2.74, 4.884, 5.285], [10.6, 10.304, 4.578], [0.89, 3.364, 1.575], [1.326, 4.561, 9.68], [8.006, 10.24, 0.985], [8.923, 7.162, 3.186], [7.309, 5.398, 8.86], [4.127, 4.611, 8.093], [6.561, 5.832, 4.752], [5.466, 2.081, 8.227], [0.584, 6.94, 7.716], [7.823, 3.74, 6.545]], "La": [[6.179, 1.914, 0.676], [8.385, 7.675, 6.641], [0.672, 2.086, 6.822]], "O": [[5.84, 7.196, 5.603], [5.136, 2.478, 2.735], [4.601, 10.68, 3.401], [9.273, 3.186, 5.751], [7.128, 2.62, 7.776], [8.252, 0.84, 10.617], [10.623, 6.735, 6.16], [7.87, 7.047, 9.012], [3.828, 10.152, 10.098], [5.989, 7.137, 0.373], [3.653, 9.035, 5.63], [9.156, 0.461, 4.872], [8.041, 9.598, 7.956], [3.274, 7.616, 0.355], [3.722, 5.483, 6.631], [0.895, 9.643, 5.767], [2.459, 2.606, 1.442], [4.92, 8.528, 8.255], [5.84, 4.359, 0.927], [5.95, 1.668, 5.315], [2.657, 10.72, 1.463], [0.748, 10.508, 10.124], [0.782, 4.832, 0.587], [8.133, 3.145, 1.668], [0.622, 0.531, 3.389], [8.095, 5.252, 7.311], [7.282, 0.632, 2.858], [8.716, 8.999, 10.686], [0.587, 7.878, 0.485], [4.926, 8.085, 2.689], [4.615, 2.16, 9.749], [1.353, 4.047, 5.961], [2.464, 1.133, 5.444], [3.924, 3.898, 4.377], [8.294, 6.191, 4.578], [9.27, 10.317, 2.227], [10.649, 2.05, 0.937], [9.669, 1.095, 8.097], [6.449, 4.251, 5.506], [10.51, 8.27, 8.557], [2.233, 7.505, 7.748], [9.634, 8.755, 4.297], [0.978, 2.878, 9.176], [0.209, 3.495, 3.183], [5.654, 0.382, 7.899], [6.229, 10.044, 0.695], [7.556, 8.346, 2.858], [10.571, 6.553, 3.186], [7.022, 9.744, 5.133], [8.236, 4.57, 10.152], [3.032, 4.882, 9.432], [0.246, 5.688, 8.892], [2.088, 6.164, 4.333], [5.557, 5.25, 8.889], [1.635, 8.595, 2.994], [2.701, 10.559, 7.832], [4.423, 3.081, 7.205], [3.562, 5.236, 1.756], [8.24, 6.251, 1.653], [5.984, 5.641, 3.117]], "Sc": [[4.445, 5.843, 0.04], [4.228, 9.395, 1.297], [0.904, 7.771, 4.604], [5.272, 8.963, 4.419], [4.073, 7.467, 6.834], [9.684, 10.07, 9.142]], "Y": [[2.452, 1.285, 10.417], [9.662, 6.865, 10.423], [6.635, 8.68, 9.672], [9.496, 2.493, 9.963], [1.852, 6.631, 1.941], [7.674, 0.56, 6.691], [0.573, 9.878, 1.558], [9.437, 1.84, 2.878], [2.011, 8.692, 9.622], [10.42, 4.889, 4.769], [2.759, 1.295, 3.225]]}}, "structure_relaxed_by_dft": {"cubic_cell_side_angstrom": 10.737, "positions_angstrom": {"Al": [[2.506, 10.248, 6.078], [4.3, 10.149, 8.385], [4.778, 4.276, 2.547], [8.134, 9.873, 3.752], [5.806, 1.099, 3.662], [7.578, 4.664, 1.063], [5.01, 3.128, 5.501], [6.342, 7.143, 2.078], [2.712, 4.857, 5.253], [10.565, 10.246, 4.548], [0.9, 3.354, 1.578], [1.317, 4.554, 9.638], [7.973, 10.191, 1.022], [8.891, 7.142, 3.178], [7.291, 5.374, 8.803], [4.108, 4.58, 8.055], [6.523, 5.794, 4.73], [5.447, 2.069, 8.19], [0.57, 6.915, 7.678], [7.776, 3.714, 6.491]], "La": [[6.165, 1.887, 0.66], [8.34, 7.659, 6.604], [0.686, 2.067, 6.806]], "O": [[5.822, 7.161, 5.583], [5.131, 2.461, 2.72], [4.579, 10.623, 3.385], [9.187, 3.138, 5.638], [7.095, 2.626, 7.75], [8.243, 0.813, 10.586], [10.57, 6.714, 6.125], [7.834, 7.027, 8.958], [3.823, 10.126, 10.066], [5.972, 7.113, 0.36], [3.635, 8.984, 5.603], [9.122, 0.44, 4.867], [8.012, 9.571, 7.932], [3.265, 7.605, 0.349], [3.708, 5.44, 6.587], [0.891, 9.611, 5.757], [2.48, 2.627, 1.434], [4.878, 8.48, 8.239], [5.82, 4.335, 0.911], [5.919, 1.645, 5.3], [2.651, 10.699, 1.456], [0.749, 10.484, 10.06], [0.755, 4.811, 0.58], [8.131, 3.123, 1.638], [0.624, 0.554, 3.396], [8.082, 5.223, 7.252], [7.259, 0.606, 2.849], [8.682, 8.954, 10.673], [0.591, 7.864, 0.477], [4.892, 8.028, 2.669], [4.6, 2.173, 9.711], [1.323, 4.049, 5.954], [2.478, 1.133, 5.431], [3.868, 3.848, 4.338], [8.251, 6.148, 4.546], [9.25, 10.26, 2.253], [10.644, 2.003, 0.968], [9.623, 1.115, 8.072], [6.39, 4.22, 5.478], [10.459, 8.242, 8.52], [2.216, 7.476, 7.694], [9.585, 8.7, 4.299], [0.984, 2.868, 9.15], [0.235, 3.488, 3.187], [5.65, 0.369, 7.892], [6.202, 10.008, 0.715], [7.509, 8.318, 2.861], [10.536, 6.53, 3.167], [6.99, 9.697, 5.137], [8.216, 4.559, 10.1], [3.015, 4.885, 9.385], [0.232, 5.667, 8.85], [2.104, 6.157, 4.306], [5.538, 5.24, 8.825], [1.61, 8.601, 2.996], [2.69, 10.517, 7.805], [4.383, 3.045, 7.174], [3.54, 5.222, 1.732], [8.196, 6.229, 1.654], [5.941, 5.609, 3.101]], "Sc": [[4.423, 5.831, 0.028], [4.207, 9.357, 1.293], [0.921, 7.742, 4.604], [5.256, 8.909, 4.389], [4.061, 7.42, 6.802], [9.641, 10.043, 9.124]], "Y": [[2.454, 1.297, 10.376], [9.62, 6.84, 10.384], [6.612, 8.67, 9.63], [9.48, 2.49, 9.966], [1.843, 6.627, 1.936], [7.656, 0.568, 6.665], [0.57, 9.883, 1.531], [9.41, 1.849, 2.928], [2.004, 8.663, 9.57], [10.346, 4.876, 4.753], [2.751, 1.313, 3.215]]}}, "run_times": ["melt and quench on the learned potential PET-MAD-S 1.6 (with VASP's single points, to correct its pressure), 6 runs (100 atoms): 7,081 to 7,346 s each on 4 vCPUs (AMD EPYC).", "r²SCAN+rVV10 relaxation in VASP, 6 runs (100 atoms): 462 to 2,077 s each on 16 vCPUs (AMD EPYC).", "r²SCAN response to a field in VASP, 4 runs (100 atoms): 1,156 to 3,477 s each on 16 vCPUs (AMD EPYC, Intel Xeon).", "r²SCAN+rVV10 force constants in VASP, 4 runs (100 atoms): 591 to 1,553 s each on 16 vCPUs (AMD EPYC, Intel Xeon).", "r²SCAN+rVV10 elastic constants in VASP, 5 runs (100 atoms): 887 to 1,405 s each on 16 vCPUs (AMD EPYC, Intel Xeon).", "HSE06 levels in VASP, 4 runs (100 atoms): 141 to 358 s each on 16 vCPUs (AMD EPYC, Intel Xeon).", "r²SCAN optical spectrum in VASP, 4 runs (100 atoms): 916 to 1,004 s each on 16 vCPUs (AMD EPYC).", "r²SCAN+rVV10 elastic constants in VASP, with no result: 785 s on 16 vCPUs (Intel Xeon)."]}